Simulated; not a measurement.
{"formula": "AgGaO2", "space_group": "R3m", "property": "spin–orbit splittings at the band edges", "method": {"name": "r²SCAN with spin–orbit coupling", "program": "dft", "known_error": "In our tests on 11 semiconductors with no atom heavier than tellurium, r²SCAN's split-off energies were typically 5% under the measured ones (in Carrier and Wei, arXiv:cond-mat/0403409), while its gaps are usually too narrow, and its spin splittings have had only one test against measurement (Sakano et al., arXiv:1205.3005)."}, "notes": ["The bands, and so the gap, were made self-consistent with spin–orbit coupling, with no atom moved.", "Coordinates of k are in the reciprocal axes of the conventional cell.", "The remaining notes are on the crystal's structure and ground state.", "r²SCAN puts Cu's and Ag's filled d levels too high, so such a compound's gap is typically 0.8 to 1.5 eV too narrow, and can close."], "caution": "Some of these results are doubtful; see the notes after them.", "values": {"r²SCAN_gap_without_the_coupling_eV": 0.86, "r²SCAN_gap_with_the_coupling_eV": 0.83, "valence_top_at": "near k = (0.46, 0.08, 0.5)", "conduction_bottom_at": "Γ", "valence_spin_splitting_meV": 44, "valence_spin_splitting_coefficient_α_eV_Å": 0.23, "conduction_spin_splitting_meV": 0, "conduction_spin_splitting_coefficient_α_eV_Å": 0.09}, "measured": ["Measured on AgGaO2 (α, R-3m): band gap 2.4 eV.", "Measured on AgGaO2 (β, cristobalite type): band gap 2.18 eV."], "structure": {"cell": {"a": 2.959, "c": 18.361}, "sites": [["Ag", "3a", 0, 0, 0], ["Ga", "3a", 0, 0, 0.162], ["O", "3a", 0, 0, 0.4366], ["O", "3a", 0, 0, 0.8821]], "relaxed_in": "r²SCAN", "starting_structure": "a calculated one from the Alexandria database"}, "ground_state": {"method": "r²SCAN", "program": "dft", "energy_above_hull_meV_per_atom": 81, "magnetic_order": "none"}, "notes_on_the_results": {"notes": ["r²SCAN's gap with the coupling, 0.83 eV, is well under HSE06's with spin–orbit coupling, 1.78, which can make the spin splittings many times too large.", "Without the coupling, neither edge is a threefold level that lies clear of the other bands, so no split-off energy is given.", "Spins at the valence edge: the band's two branches lie 44 meV apart. The edge lies 0.177 Å⁻¹ from the zone-boundary point k = (0.5, 0, 0.5), where time reversal makes them meet, and 16 meV higher than the band there. Near that point they part by 2αk, with a linear coefficient α of 0.23 eV Å roughly along [2 1 0], 0.14 along [0 1 0], and next to nothing at right angles to both. The edge's offset is partly in a direction with less splitting, and parts the levels only as 0.106 Å⁻¹ would at the largest α. The spins circle round the point at right angles to k, in Rashba's pattern. Their component along any one axis makes up at most 73% of their squared length, with each direction of k weighted by its splitting squared. The points that are equivalent to it, or nearly, have other axes, and over them all the share is 48%. Rashba's pattern makes up 93% of the spins' squared length, with the same weights.", "Spins at the conduction edge: the band's two branches lie within 1 meV of each other. Near Γ they part by 2αk, with a linear coefficient α of 0.09 eV Å across [0 0 1] and next to nothing along it. The spins circle round the point at right angles to k, in Rashba's pattern. Their component along any one axis makes up at most 50% of their squared length, with each direction of k weighted by its splitting squared. Rashba's pattern makes up 100% of the spins' squared length, with the same weights.", "The remaining notes are on the crystal's structure and ground state.", "The crystal lies 81 meV per atom above another structure of this formula, one from the Materials Project in space group P6_3/mmc."]}, "run_times": {"this_property": ["r²SCAN+SOC single point with band energies (4 atoms, 432 k-points, with a search for the band edges over many further k-points): 8 s on 4 vCPUs (AMD EPYC)."]}}